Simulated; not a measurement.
{"material": "amorphous Ti₃₀Cu₂₀Ni₂₀Nb₁₅Zr₁₅", "nominal_atomic_percent": {"Cu": 20.0, "Nb": 15.0, "Ni": 20.0, "Ti": 30.0, "Zr": 15.0}, "how_its_cells_were_made": "The learned potential PET-MAD-S 1.6 cooled 6 melts of about 100 atoms (starting temperature 1800 to 2300 K) at 14 to 18 K/ps, with its pressure corrected to DFT's, to 45% of their starting temperature, and then to 300 K in a few ps. VASP, in r²SCAN at one k-point, without spin, then relaxed each glass's atoms and volume at 0 K. So fast a quench leaves more disorder than a real glass has, and the composition may really crystallise or unmix.", "cell": "Number 3 of 6. One cell's values scatter about the glass's.", "atoms_in_the_cell": {"Cu": 19, "Nb": 15, "Ni": 20, "Ti": 30, "Zr": 15}, "structure": {"method": "A learned potential's quench, relaxed in r²SCAN by VASP.", "cubic_cell_side_angstrom": 11.592, "positions_angstrom": {"Cu": [[7.14, 8.23, 2.27], [10.56, 0.09, 8.33], [4.38, 1.07, 4.2], [9.06, 0.46, 1.63], [7.09, 10.48, 1.08], [5.98, 10.64, 10.36], [0.7, 10.0, 7.56], [11.3, 6.29, 9.67], [9.86, 9.35, 7.84], [1.6, 5.38, 11.08], [10.97, 3.15, 4.17], [9.15, 7.08, 1.21], [7.97, 9.73, 6.42], [2.91, 7.54, 11.46], [2.52, 9.7, 9.83], [1.0, 5.58, 4.31], [4.54, 2.19, 11.09], [3.22, 4.99, 3.48], [9.79, 8.24, 5.59]], "Nb": [[2.21, 0.25, 6.52], [10.15, 5.44, 5.36], [6.21, 1.47, 8.88], [11.16, 3.71, 11.21], [2.87, 7.7, 4.56], [8.94, 2.98, 0.85], [1.75, 6.51, 1.95], [3.04, 8.81, 7.19], [2.5, 6.91, 9.02], [5.04, 6.75, 7.61], [7.3, 5.67, 8.82], [7.06, 5.41, 1.13], [2.57, 2.45, 7.73], [11.19, 10.97, 2.67], [8.16, 0.7, 6.87]], "Ni": [[6.67, 6.13, 3.65], [4.01, 10.41, 5.41], [7.62, 3.12, 7.64], [1.64, 3.94, 1.8], [1.35, 9.79, 5.15], [4.32, 3.3, 5.34], [4.9, 0.29, 1.02], [6.44, 11.27, 5.12], [7.76, 7.14, 6.29], [0.54, 4.23, 6.29], [11.49, 2.3, 9.13], [9.2, 7.91, 10.15], [4.68, 8.68, 9.54], [11.44, 7.21, 0.32], [2.87, 8.87, 2.14], [9.09, 3.04, 5.82], [4.79, 5.88, 5.1], [6.79, 2.44, 5.21], [0.43, 0.82, 4.58], [6.07, 2.99, 1.27]], "Ti": [[7.03, 8.28, 11.34], [2.22, 0.17, 0.36], [3.81, 0.4, 9.47], [9.16, 5.45, 10.81], [1.23, 0.31, 9.3], [8.39, 3.9, 3.51], [7.12, 1.09, 11.43], [5.29, 6.46, 10.54], [10.68, 10.67, 5.74], [9.05, 2.15, 9.56], [7.26, 8.28, 8.54], [4.19, 9.68, 0.2], [6.59, 3.71, 10.42], [0.33, 1.94, 1.95], [10.93, 0.63, 11.31], [9.62, 6.86, 7.89], [9.76, 4.26, 8.02], [5.34, 3.88, 7.35], [5.0, 1.2, 6.56], [7.27, 4.93, 5.81], [1.05, 9.34, 0.8], [1.89, 2.54, 10.95], [0.96, 4.47, 8.61], [3.77, 4.4, 9.29], [2.86, 5.26, 6.51], [5.54, 4.06, 3.41], [11.22, 2.01, 6.69], [3.56, 2.13, 1.93], [8.74, 6.94, 3.73], [9.41, 1.17, 4.3]], "Zr": [[11.47, 8.18, 3.38], [5.19, 10.14, 2.97], [5.58, 10.3, 7.7], [0.61, 7.23, 6.67], [11.55, 8.97, 9.81], [4.73, 7.08, 2.12], [9.71, 9.52, 0.8], [2.0, 2.84, 4.55], [3.95, 4.65, 0.62], [8.45, 10.11, 3.7], [6.76, 1.25, 2.91], [10.67, 5.07, 2.2], [8.54, 10.79, 9.7], [5.86, 8.31, 5.19], [2.35, 11.19, 3.25]]}}, "density": {"method": "The volume that VASP's r²SCAN gave after the learned potential's quench.", "known_error": "Against 31 measured amorphous metals it was 3% high on average, and its root-mean-square error in a change was 9%.", "g_per_cm3": 7.01}, "resistivity": {"method": "Calculated by the Kubo–Greenwood formula, in r²SCAN without spin, by our plane-wave PAW DFT code, at 500 eV on a shifted 3×3×3 mesh. The formula's delta function is broadened to a half-width of 0.1 eV at 1/e of its height. The conductivity is averaged over the axes. The structure is VASP's relaxed one, with no thermal motion, so the temperature enters only by the Fermi function. Spin–orbit coupling, localisation beyond the cell, and a real sample's impurities, voids and surfaces are left out.", "known_error": "It narrowly missed our bar on 93 measured amorphous metals with under 40% of Mn, Fe and Co. It was about 10% low on average, and the root-mean-square error of the logarithm was 26% (32% among films), against 53% for one constant. By a split made afterwards, the 71 that are based on transition metals give 21% against 28%, with 83% of clearly different pairs in the right order, where our bar is 85%. All ten that measure over 300 µΩ cm came out at 0.4 to 0.7 of that. Only one of the 93 held nitrogen, and none was a boride or phosphide of an early transition metal.", "at_300_k_microohm_cm": 176.0, "at_other_broadenings_microohm_cm": {"0.05 eV": 179.0, "0.2 eV": 168.0, "0.4 eV": 154.0}, "notes_on_the_results": {"cautions": ["Among the checked alloys that were calculated at 100 to 200 µΩ cm, one constant did as well as this method (22%), so a small difference from another such alloy may not be real."]}}, "density_of_states": {"method": "Our sums over the same levels, in r²SCAN without spin, by our plane-wave PAW DFT code, each broadened by exp(−x²/s²) with s = 0.15 eV, and counting both spins.", "known_error": "It wasn't checked against measurements. A measured Sommerfeld coefficient is larger than the bare one, by the electrons' coupling to vibrations and spins.", "at_the_fermi_level_per_ev_and_atom": 0.91}, "run_times": ["r²SCAN ground state and Kubo–Greenwood sums in our DFT code (99 atoms): 369 s on 16 vCPUs (AMD EPYC)."]}